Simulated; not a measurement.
{"formula": "InCl3", "space_group": "C2/m", "property": "relaxed structure and ground state", "method": {"name": "r²SCANh", "program": "dft", "in_general": "The crystal is relaxed with density functional theory in a plane-wave PAW code, using r²SCANh, a hybrid of r²SCAN with a tenth of exact exchange, with spin. DFT starts from a learned potential's guess (PET-MAD or PET-OMat) where that lies near the starting structure, and from the starting structure too where the guess goes far. A few collinear magnetic orders are tried wherever a moment survives, and the relaxation keeps the starting symmetry unless such an order lowers it. All this is at 0 K, for perfectly ordered crystals, without zero-point energy, spin–orbit coupling, a Hubbard U or long-range dispersion forces. Here r²SCAN relaxes each crystal first and searches its magnetic orders. r²SCANh then relaxes it again on a coarser k-mesh, and its energy is corrected to the usual mesh by the change that r²SCAN shows between the two. That leaves an error of about 2 meV per atom in an insulator, and up to 20 in a metal. Where both functionals give a crystal no moments and a gap of over 0.15 eV, and r²SCAN shows that the coarser mesh displaces its structure, that is corrected in the same way."}, "structure": {"cell": {"a": 6.471, "b": 11.197, "c": 6.53, "beta": 108.51}, "sites": [["In", "4g", 0, 0.1666, 0], ["Cl", "4i", 0.2157, 0, 0.2336], ["Cl", "8j", 0.2472, 0.1785, 0.7683]], "relaxed_in": "r²SCANh", "starting_structure": "a calculated one from the Materials Cloud three-dimensional crystals database, as copied in the data set Massive Atomic Diversity", "before_relaxation": {"space_group": "C2/m", "cell": {"a": 6.454, "b": 11.174, "c": 6.597, "beta": 108.52}, "sites": [["In", "4g", 0, 0.1666, 0], ["Cl", "4i", 0.2167, 0, 0.2319], ["Cl", "8j", 0.2466, 0.1786, 0.7694]]}}, "values": {"volume_Å3_per_atom": 28.04, "density_g_per_cm3": 3.27, "formation_energy_eV_per_atom": -1.41, "band_gap_eV": 5.01, "least_direct_gap_eV": 5.12, "magnetic_order": "none"}, "notes_on_the_results": {"notes": ["Relaxed InCl₃: space group C2/m, 8 atoms in the primitive cell, 28.04 Å³ per atom, 3.27 g/cm³", "Neighbours: In has 6 Cl at 2.53 Å [InCl₆ octahedron, angles 85 to 94°]. Cl1 has 2 In at 2.53 Å (95° apart). Cl2 has 2 In at 2.53 Å (95° apart). The shortest In–In distance is 3.73 Å.", "The strongest bonds, judged by their lengths, form layers, and the shortest contact between those is Cl–Cl at 3.86 Å.", "Formation energy: −1.410 eV per atom, from tetragonal In (space group I4/mmm) and Cl₂ molecules.", "Magnetism: no moments.", "r²SCAN had relaxed the crystal to 28.10 Å³ per atom.", "Band gap (r²SCANh): 5.01 eV, indirect, from the zone-boundary point k = (0, 1, 0) to Γ. The least direct gap is 5.12 eV, at Γ. On this structure r²SCAN's gap is 4.25 eV, and its least direct gap is 4.37 eV. Here k is in the reciprocal axes of the conventional cell."]}, "run_times": {"this_calculation": ["r²SCAN single point, 3 runs (8 atoms): from 5 s (18 k-points) to 13 s (192 k-points) on 4 vCPUs (Intel Xeon), summing to 26 s.", "r²SCAN relaxation (8 atoms, 36 k-points, 6 steps): 9 s on 4 vCPUs (Intel Xeon).", "r²SCAN relaxation (8 atoms, 192 k-points, 2 steps): 7 s on 16 vCPUs (AMD EPYC).", "r²SCANh relaxation (8 atoms, 18 k-points, 4 steps): 16 s on 16 vCPUs (Intel Xeon).", "r²SCAN single point with band energies, 2 runs (8 atoms, 36 k-points): 9 s (bands at 20 k-points) and 16 s (bands at 107 k-points) on 4 vCPUs (Intel Xeon).", "r²SCANh single point with band energies (8 atoms, 3×3×3 k-mesh, bands at 4 k-points): 12 s on 16 vCPUs (Intel Xeon).", "Together these used 13 vCPU-minutes."]}}